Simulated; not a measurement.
{"formula": "Al3TiN4", "space_group": "Pm-3m", "property": "a calculation that gave no result", "of": {"calculation": "a search for hops in a learned potential", "settings": {"ion": "N", "by": "interstitial"}}, "method": {"name": "a search for hops in a learned potential, for the crystal as relaxed in r²SCAN", "program": "UPET 0.3.1, and the DFT code"}, "caution": "The crystal's structure or ground state is in some doubt; see the notes after the results.", "structure": {"cell": {"a": 4.109}, "sites": [["Al", "3c", 0, 0.5, 0.5], ["Ti", "1a", 0, 0, 0], ["N", "1b", 0.5, 0.5, 0.5], ["N", "3d", 0.5, 0, 0]], "relaxed_in": "r²SCAN", "starting_structure": "an ordered model of a disordered alloy, made by putting other elements into a structure from the Materials Project or the Crystallography Open Database and relaxing it with the learned potential PET-OMat"}, "ground_state": {"method": "r²SCAN", "program": "dft", "energy_above_hull_meV_per_atom": 293, "magnetic_order": "ferromagnetic", "kind_of_order_is_decided_in_this_method": false}, "notes_on_the_results": {"notes": ["No barrier is given for interstitial N, since the search in the learned potential failed to reach the saddle of a hop that may decide the barrier. So DFT had no sound path to calculate. The search ran in the learned potential PET-OMat, in a supercell of 64 atoms that repeats every 8.2 Å, with the crystal's lattice held. The interstitial and its saddles were then relaxed again in a cell of 256 atoms (14.2 Å), whose energies are given. The interstitial can rest in several forms. Form A is at (0.12, 0.12, 0.50), with 2 Al at 1.81 Å, 2 Ti at 2.08 Å and 1 N at 1.36 Å. Form B, which is 0.62 eV higher, is at (0.40, 0.40, 0.40), with 3 Al at 1.84 Å and 1 N at 1.38 Å. Energies are counted from the interstitial's lowest form. The interstitial's lowest hops are one from form B to form B, of 0.69 Å along ⟨111⟩, with its saddle at 1.52 eV; one from form A to form A, of 0.68 Å along ⟨110⟩, at 2.44 eV; one from form A to form A, of 2.63 Å, at 3.52 eV. Of 20 candidate hops, 4 were followed to a saddle, and 1 of those proved to be several hops in a row. As the potential relaxes them, without DFT, the hops that it followed to a saddle cross the crystal in all three directions at 3.52 eV, which is at best an upper limit. That figure doesn't count as a value. Halfway along, and roughly relaxed by the potential in the smaller cell, one hop whose saddle wasn't reached lies at 1.24 eV. The search broke down there, so that is no result. Its band had its highest image at 22.02 eV when given up, which is no result either. Every barrier, place, length and energy here, but the perfect crystal's, comes from structures that the learned potential relaxed and DFT didn't. Fixed settings of the search for hops, unless a run says otherwise: BFGS relaxes the defect's forms to 0.015 eV/Å or for 150 steps, whichever comes first. A band starts with 5 to 9 images between its ends, and has springs of 1 eV/Å² and the improved tangent. FIRE moves it to 0.3 eV/Å or for 25 steps, and then, with its top image climbing and looser limits for the others, to 0.04 eV/Å or for 80 steps. A band that passes a resting place is split there. A top image that hasn't settled is then moved on its own, by BFGS. A hop is given up if its ends relax to other places, if over 0.12 eV/Å is left on its top image, or if an atom jumps over 2.2 Å between images. In a larger cell BFGS relaxes each form and saddle to 0.01 eV/Å or for 110 steps, with a saddle kept from moving along its band. Any band still running 120 minutes into the search is stopped, and so is any relaxation at 180 minutes. Within one search, any second potential only recalculates the energies, with no atom moved, and its figures aren't given here.", "The remaining notes are on the crystal's structure and ground state.", "The magnetic order is undecided, since the lowest states are too close to rank with confidence. DFT often gives a metal weak moments that the real one lacks, so this one's may not be real."]}, "run_times": {"this_calculation": ["The learned potential PET-OMat, relaxations and nudged elastic bands for an interstitial's hops (65 atoms, at least 4 paths, minima and saddles relaxed again with 257 atoms): 48 min on 16 vCPUs (Intel Xeon)."]}}